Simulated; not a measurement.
{"formula": "Y3Ni3Zn8", "space_group": "Immm", "property": "orbital make-up of the electronic states", "method": {"name": "r²SCAN, with Löwdin's projections of the states", "program": "our DFT code", "known_error": "In our tests on 61 crystals, our DFT code and VASP agreed within 0.05 eV on a centre and 1 point on a share nine times in ten, but another choice of orbitals often changes a share by 10 to 60% of itself, and typically moves a centre by 0.1 eV, or by 0.3 for an early metal's d and 0.7 for a metal's p."}, "notes": ["Our DFT code projects the states on free atoms' orbitals, made orthogonal by Löwdin's method, and our own script averages over energy, so counts and shares are approximate.", "A shell's centre is the mean energy of the middle 80% of its filled states, over all its element's atoms, and its marks are the means around their 10% and 90% points. Its count includes its share of the bonds, so a formally empty shell has one too.", "In our tests against measurement (in arXiv:1505.05245 and arXiv:2007.11150), r²SCAN put the d states of Zn and Cd 1.6 to 3.2 eV too high.", "Energies are from the Fermi level, and states are counted down to −12 eV, or −17 for Y 4d and Zn 3d. A shell may have gaps between its marks, so its centre is a mean and needn't be a level. Weight in a distant band can pull a mark far out, and the centre too.", "Densities of states are of both spins, and are converged to about 5%, except beside narrow peaks and in dips. Those at the Fermi level are averaged over about 0.1 eV, so beside a steep edge they take in its tail.", "The d shell of Y is wide enough to take in part of the neighbours' states, so its weight in the filled states and at the Fermi level can be too high."], "caution": "Some of these results are doubtful; see the notes after them.", "structure": {"cell": {"a": 4.163, "b": 9.055, "c": 12.265}, "sites": [["Y", "2a", 0, 0, 0], ["Y", "4i", 0, 0, 0.3222], ["Ni", "2d", 0.5, 0, 0.5], ["Ni", "4h", 0, 0.2095, 0.5], ["Zn", "8l", 0, 0.2831, 0.1158], ["Zn", "8l", 0, 0.3574, 0.3308]], "relaxed_in": "r²SCAN", "starting_structure": "a calculated one from the Alexandria database"}, "values": {"filled_shells": {"Y 4d": {"electrons_per_atom": 2.6, "centre_eV": -2.33, "lower_mark_eV": -6.2, "upper_mark_eV": -0.3}, "Ni 3d": {"electrons_per_atom": 9.0, "centre_eV": -1.76, "lower_mark_eV": -2.8, "upper_mark_eV": -0.9}, "Zn 3d": {"electrons_per_atom": 9.9, "centre_eV": -7.46, "lower_mark_eV": -7.9, "upper_mark_eV": -7.0}}, "states_at_the_fermi_level_per_eV_per_atom": 0.48, "mean_states_per_eV_per_atom_in_ranges_from_the_fermi_level": {"−1.5 to 0 eV": 0.83, "−0.3 to 0 eV": 0.51, "0 to 0.3 eV": 0.5, "0 to 1.5 eV": 0.5}, "shares_at_the_fermi_level_percent": {"Y 4d": 37, "Ni 3d": 21, "Zn 3d": 1, "the rest": 41}, "states_at_the_fermi_level_per_eV_per_atom_of_its_element": {"Y 4d": 0.81, "Ni 3d": 0.47, "Zn 3d": 0.011}}, "ground_state": {"method": "r²SCAN", "program": "our DFT code", "energy_above_hull_meV_per_atom": 44, "magnetic_order": "none"}, "notes_on_the_results": {"notes": ["Within 1.5 eV of the Fermi level the density of states, per eV and atom and averaged over about 0.1 eV, is highest (2.08) at the lower end of that range. Within 1.5 eV of the Fermi level it is lowest (0.37) at +1.35 eV.", "The rest of the states lies in shells that aren't named, such as most elements' outer s, or in no orbital, as between the atoms. At the Fermi level it is so large that the named shells are a poor description. Most metals' empty p shells aren't projected on, so their neighbours' counts and shares take in part of that weight."]}, "run_times": {"this_property": ["Our DFT code, r²SCAN single point with density of states (14 atoms, 9×9×9 k-mesh, 17×17×17 k-mesh for the density of states): 93 s on 16 vCPUs (AMD EPYC)."]}}